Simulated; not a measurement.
{"series": "A free film of rock salt (Fm-3m) ZnO with (100) faces, at its crystal's own lattice, bare", "what_changes": "the thickness", "about": "These values are gathered from the members' own records, and the series may have further members that aren't given here. A pair of members is compared in the methods that have both. The methods disagree on it if two put it in opposite orders, each by more than any stated margin, and it's otherwise too close to tell if one is within that margin. Signs are counted likewise. A percentage is null where the mean size is within the margin. Agreement between methods doesn't show that they're right.", "quantities": [{"quantity": "the mean surface energy of its two faces, in J/m²", "methods_and_checks": ["Single points, in VASP unless another code is named, on r²SCAN+rVV10 structures that the learned potential PET-MAD searched, at 0 K with static nuclei. One-shot HSE06 is HSE06's energy and levels on r²SCAN+rVV10's orbitals, without self-consistency. r²SCAN+rVV10's bare surface energies, as means over Wulff shapes, against 17 measured on oxides, nearly all by calorimetry on powders: 28% off on average (our mark is 25%), and 7 are too large in size; the changes between them are 79% off (mark 50%), and 37 of 49 go the right way. This missed our marks. The measurements disagree too: monoclinic ZrO2 has 3.45 J/m² by its heat of solution (Radha et al., 2009), and 1.93 by that of adsorbing water (Drazin and Castro, 2015). r²SCAN+rVV10's shifts of the outer atoms, against 18 from diffraction on TiO2, Al2O3, MgO and ZnO: 64% off on average (our mark is 40%), and 12 are too large in size; 16 of 18 have the right sign. This missed our marks. A search with twice the effort, from another seed, found a lower form, by over 0.02 J/m², in 0 of 40 bare films that keep their phase. The largest gain was 0.00 J/m², or 0% of their mean surface energy. The records give the forms so found, but a film with no such start may have missed as much."], "members": [{"member": "4 layers", "r²SCAN+rVV10": 1.08, "r²SCAN": 0.827, "PBEsol": 0.74, "LDA": 0.969, "one-shot HSE06": 0.66, "HSE06": 0.654}, {"member": "5 layers", "r²SCAN+rVV10": 1.083, "r²SCAN": 0.827, "PBEsol": 0.74, "LDA": 0.967, "one-shot HSE06": 0.66, "HSE06": 0.654}, {"member": "6 layers", "r²SCAN+rVV10": 1.084, "r²SCAN": 0.825, "PBEsol": 0.738, "LDA": 0.969, "one-shot HSE06": 0.658, "HSE06": 0.651}, {"member": "8 layers", "r²SCAN+rVV10": 1.083, "r²SCAN": 0.823, "PBEsol": 0.736, "LDA": 0.968, "one-shot HSE06": 0.656}, {"member": "12 layers", "r²SCAN+rVV10": 1.082, "r²SCAN": 0.821, "PBEsol": 0.734, "LDA": 0.966, "one-shot HSE06": 0.653}], "agreement": {"margin": 0.02, "all methods": {"on_each_member's_sign": {"agree": 5, "disagree": 0}, "on_each_pair's_order": {"agree": 0, "disagree": 0, "too_close_to_tell": 10}}, "r²SCAN against r²SCAN+rVV10": {"on_each_member's_sign": {"agree": 5, "disagree": 0}, "on_each_pair's_order": {"agree": 0, "disagree": 0, "too_close_to_tell": 10}, "mean_difference": -0.258, "mean_absolute_difference_as_percent_of_the_mean_size": 23.8, "mean_absolute_difference_in_changes_between_members_as_percent_of_their_mean_size": null}, "PBEsol against r²SCAN+rVV10": {"on_each_member's_sign": {"agree": 5, "disagree": 0}, "on_each_pair's_order": {"agree": 0, "disagree": 0, "too_close_to_tell": 10}, "mean_difference": -0.345, "mean_absolute_difference_as_percent_of_the_mean_size": 31.9, "mean_absolute_difference_in_changes_between_members_as_percent_of_their_mean_size": null}, "LDA against r²SCAN+rVV10": {"on_each_member's_sign": {"agree": 5, "disagree": 0}, "on_each_pair's_order": {"agree": 0, "disagree": 0, "too_close_to_tell": 10}, "mean_difference": -0.115, "mean_absolute_difference_as_percent_of_the_mean_size": 10.6, "mean_absolute_difference_in_changes_between_members_as_percent_of_their_mean_size": null}, "one-shot HSE06 against r²SCAN+rVV10": {"on_each_member's_sign": {"agree": 5, "disagree": 0}, "on_each_pair's_order": {"agree": 0, "disagree": 0, "too_close_to_tell": 10}, "mean_difference": -0.425, "mean_absolute_difference_as_percent_of_the_mean_size": 39.3, "mean_absolute_difference_in_changes_between_members_as_percent_of_their_mean_size": null}, "HSE06 against r²SCAN+rVV10": {"on_each_member's_sign": {"agree": 3, "disagree": 0}, "on_each_pair's_order": {"agree": 0, "disagree": 0, "too_close_to_tell": 3}, "mean_difference": -0.429, "mean_absolute_difference_as_percent_of_the_mean_size": 39.7, "mean_absolute_difference_in_changes_between_members_as_percent_of_their_mean_size": null}}}, {"quantity": "the film's energy over the compound's usual crystal, in meV per cation", "methods_and_checks": ["Single points, in VASP unless another code is named, on r²SCAN+rVV10 structures that the learned potential PET-MAD searched, at 0 K with static nuclei. One-shot HSE06 is HSE06's energy and levels on r²SCAN+rVV10's orbitals, without self-consistency. r²SCAN+rVV10's bare surface energies, as means over Wulff shapes, against 17 measured on oxides, nearly all by calorimetry on powders: 28% off on average (our mark is 25%), and 7 are too large in size; the changes between them are 79% off (mark 50%), and 37 of 49 go the right way. This missed our marks. The measurements disagree too: monoclinic ZrO2 has 3.45 J/m² by its heat of solution (Radha et al., 2009), and 1.93 by that of adsorbing water (Drazin and Castro, 2015). r²SCAN+rVV10's shifts of the outer atoms, against 18 from diffraction on TiO2, Al2O3, MgO and ZnO: 64% off on average (our mark is 40%), and 12 are too large in size; 16 of 18 have the right sign. This missed our marks. A search with twice the effort, from another seed, found a lower form, by over 0.02 J/m², in 0 of 40 bare films that keep their phase. The largest gain was 0.00 J/m², or 0% of their mean surface energy. The records give the forms so found, but a film with no such start may have missed as much."], "members": [{"member": "4 layers", "r²SCAN+rVV10": 453.7, "r²SCAN": 437.3, "PBEsol": 435.9, "LDA": 490.9, "one-shot HSE06": 443.6, "HSE06": 450.6}, {"member": "5 layers", "r²SCAN+rVV10": 393.3, "r²SCAN": 390.6, "PBEsol": 394.0, "LDA": 435.7, "one-shot HSE06": 406.2, "HSE06": 413.5}, {"member": "6 layers", "r²SCAN+rVV10": 352.5, "r²SCAN": 359.1, "PBEsol": 365.7, "LDA": 399.6, "one-shot HSE06": 380.8, "HSE06": 388.4}, {"member": "8 layers", "r²SCAN+rVV10": 301.3, "r²SCAN": 319.9, "PBEsol": 330.7, "LDA": 353.6, "one-shot HSE06": 349.6}, {"member": "12 layers", "r²SCAN+rVV10": 250.1, "r²SCAN": 280.8, "PBEsol": 295.7, "LDA": 307.8, "one-shot HSE06": 318.3}], "agreement": {"margin": 3.0, "all methods": {"on_each_member's_sign": {"agree": 5, "disagree": 0}, "on_each_pair's_order": {"agree": 10, "disagree": 0}}, "r²SCAN against r²SCAN+rVV10": {"on_each_member's_sign": {"agree": 5, "disagree": 0}, "on_each_pair's_order": {"agree": 10, "disagree": 0}, "mean_difference": 7.36, "mean_absolute_difference_as_percent_of_the_mean_size": 4.3, "mean_absolute_difference_in_changes_between_members_as_percent_of_their_mean_size": 23.1}, "PBEsol against r²SCAN+rVV10": {"on_each_member's_sign": {"agree": 5, "disagree": 0}, "on_each_pair's_order": {"agree": 10, "disagree": 0}, "mean_difference": 14.2, "mean_absolute_difference_as_percent_of_the_mean_size": 6.1, "mean_absolute_difference_in_changes_between_members_as_percent_of_their_mean_size": 31.1}, "LDA against r²SCAN+rVV10": {"on_each_member's_sign": {"agree": 5, "disagree": 0}, "on_each_pair's_order": {"agree": 10, "disagree": 0}, "mean_difference": 47.3, "mean_absolute_difference_as_percent_of_the_mean_size": 13.5, "mean_absolute_difference_in_changes_between_members_as_percent_of_their_mean_size": 10.2}, "one-shot HSE06 against r²SCAN+rVV10": {"on_each_member's_sign": {"agree": 5, "disagree": 0}, "on_each_pair's_order": {"agree": 10, "disagree": 0}, "mean_difference": 29.5, "mean_absolute_difference_as_percent_of_the_mean_size": 9.6, "mean_absolute_difference_in_changes_between_members_as_percent_of_their_mean_size": 38.5}, "HSE06 against r²SCAN+rVV10": {"on_each_member's_sign": {"agree": 3, "disagree": 0}, "on_each_pair's_order": {"agree": 3, "disagree": 0}, "mean_difference": 17.7, "mean_absolute_difference_as_percent_of_the_mean_size": 4.9, "mean_absolute_difference_in_changes_between_members_as_percent_of_their_mean_size": 38.5}}}, {"quantity": "the film's gap, in eV", "methods_and_checks": ["Single points, in VASP unless another code is named, on r²SCAN+rVV10 structures that the learned potential PET-MAD searched, at 0 K with static nuclei. One-shot HSE06 is HSE06's energy and levels on r²SCAN+rVV10's orbitals, without self-consistency. The crystals' ionisation energies in HSE06, one-shot or self-consistent, against 9 from photoemission on oxides and GaN: 7% off on average (our mark is 10%), and 3 are too large in size; the changes between them are 71% off (mark 50%), and 24 of 27 go the right way. This missed our marks. A search with twice the effort, from another seed, found a lower form, by over 0.02 J/m², in 0 of 40 bare films that keep their phase. The largest gain was 0.00 J/m², or 0% of their mean surface energy. The records give the forms so found, but a film with no such start may have missed as much. One-shot gaps are wider than self-consistent ones by 10% in TiO2, 32% in CeO2, and within 5% of them in our other compounds that had both."], "members": [{"member": "4 layers", "r²SCAN+rVV10": 1.35, "one-shot HSE06": 2.52, "HSE06": 2.44}, {"member": "5 layers", "r²SCAN+rVV10": 1.36, "one-shot HSE06": 2.53, "HSE06": 2.46}, {"member": "6 layers", "r²SCAN+rVV10": 1.37, "one-shot HSE06": 2.54, "HSE06": 2.48}, {"member": "8 layers", "r²SCAN+rVV10": 1.4, "one-shot HSE06": 2.57}, {"member": "12 layers", "r²SCAN+rVV10": 1.43, "one-shot HSE06": 2.59}], "agreement": {"margin": 0.05, "all methods": {"on_each_member's_sign": {"agree": 5, "disagree": 0}, "on_each_pair's_order": {"agree": 2, "disagree": 0, "too_close_to_tell": 8}}, "one-shot HSE06 against r²SCAN+rVV10": {"on_each_member's_sign": {"agree": 5, "disagree": 0}, "on_each_pair's_order": {"agree": 2, "disagree": 0, "too_close_to_tell": 8}, "mean_difference": 1.17, "mean_absolute_difference_as_percent_of_the_mean_size": 84.5, "mean_absolute_difference_in_changes_between_members_as_percent_of_their_mean_size": null}, "HSE06 against r²SCAN+rVV10": {"on_each_member's_sign": {"agree": 3, "disagree": 0}, "on_each_pair's_order": {"agree": 0, "disagree": 0, "too_close_to_tell": 3}, "mean_difference": 1.1, "mean_absolute_difference_as_percent_of_the_mean_size": 80.9, "mean_absolute_difference_in_changes_between_members_as_percent_of_their_mean_size": null}}}, {"quantity": "the crystal's ionisation energy through the film's faces, as their mean, in eV", "methods_and_checks": ["Single points, in VASP unless another code is named, on r²SCAN+rVV10 structures that the learned potential PET-MAD searched, at 0 K with static nuclei. One-shot HSE06 is HSE06's energy and levels on r²SCAN+rVV10's orbitals, without self-consistency. The crystals' ionisation energies in HSE06, one-shot or self-consistent, against 9 from photoemission on oxides and GaN: 7% off on average (our mark is 10%), and 3 are too large in size; the changes between them are 71% off (mark 50%), and 24 of 27 go the right way. This missed our marks. A search with twice the effort, from another seed, found a lower form, by over 0.02 J/m², in 0 of 40 bare films that keep their phase. The largest gain was 0.00 J/m², or 0% of their mean surface energy. The records give the forms so found, but a film with no such start may have missed as much. One-shot gaps are wider than self-consistent ones by 10% in TiO2, 32% in CeO2, and within 5% of them in our other compounds that had both."], "members": [{"member": "4 layers", "r²SCAN+rVV10": 5.29, "one-shot HSE06": 6.3, "HSE06": 5.94}, {"member": "5 layers", "r²SCAN+rVV10": 5.29, "one-shot HSE06": 6.3, "HSE06": 5.93}, {"member": "6 layers", "r²SCAN+rVV10": 5.3, "one-shot HSE06": 6.31, "HSE06": 5.96}, {"member": "8 layers", "r²SCAN+rVV10": 5.31, "one-shot HSE06": 6.33}, {"member": "12 layers", "r²SCAN+rVV10": 5.31, "one-shot HSE06": 6.32}], "agreement": {"margin": 0.05, "all methods": {"on_each_member's_sign": {"agree": 5, "disagree": 0}, "on_each_pair's_order": {"agree": 0, "disagree": 0, "too_close_to_tell": 10}}, "one-shot HSE06 against r²SCAN+rVV10": {"on_each_member's_sign": {"agree": 5, "disagree": 0}, "on_each_pair's_order": {"agree": 0, "disagree": 0, "too_close_to_tell": 10}, "mean_difference": 1.01, "mean_absolute_difference_as_percent_of_the_mean_size": 19.1, "mean_absolute_difference_in_changes_between_members_as_percent_of_their_mean_size": null}, "HSE06 against r²SCAN+rVV10": {"on_each_member's_sign": {"agree": 3, "disagree": 0}, "on_each_pair's_order": {"agree": 0, "disagree": 0, "too_close_to_tell": 3}, "mean_difference": 0.65, "mean_absolute_difference_as_percent_of_the_mean_size": 12.3, "mean_absolute_difference_in_changes_between_members_as_percent_of_their_mean_size": null}}}, {"quantity": "the mean surface stress, in N/m", "methods_and_checks": ["Single points, in VASP unless another code is named, on r²SCAN+rVV10 structures that the learned potential PET-MAD searched, at 0 K with static nuclei. One-shot HSE06 is HSE06's energy and levels on r²SCAN+rVV10's orbitals, without self-consistency. It hasn't been checked against measurements. A search with twice the effort, from another seed, found a lower form, by over 0.02 J/m², in 0 of 40 bare films that keep their phase. The largest gain was 0.00 J/m², or 0% of their mean surface energy. The records give the forms so found, but a film with no such start may have missed as much."], "members": [{"member": "4 layers", "r²SCAN+rVV10": 4.17}, {"member": "5 layers", "r²SCAN+rVV10": 4.17}, {"member": "6 layers", "r²SCAN+rVV10": 4.19}, {"member": "8 layers", "r²SCAN+rVV10": 4.27}, {"member": "12 layers", "r²SCAN+rVV10": 4.27}]}]}